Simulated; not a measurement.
{"formula": "Ba2MgNiIn6", "space_group": "R-3m", "property": "optical response and colour of a metal", "method": {"name": "r²SCAN", "program": "dft", "known_error": "In our tests on 21 metals, its reflectance near 633 nm missed the measured one by 4 percentage points in the median, but by 19 to 28 in copper, TiN and AuAl₂, and in an earlier test by 38 in VN."}, "notes": ["The spectrum is that of independent particles, without local fields or spin–orbit coupling. The free electrons' damping isn't calculated, but taken as 0.1 eV. The transitions between bands are smeared by 0.1 eV, and their lifetimes, which would smooth peaks and dips, are left out.", "A reflectance is a flat surface's at normal incidence, and the colour is that of its mirror reflection in daylight. They and ε are means over polarisations. The film is free-standing and has that mean ε, and the sunlight is AM1.5G. The sphere is far smaller than the wavelength, and a value for a range is a mean over photon energy.", "The lowest plasmon is taken as the first energy at which ε₁ rises through zero with an ε₂ under 2, or under 5 if that zero is sharp. The strongest peak of energy loss can lie far higher. Over 8 eV ε₁ often grazes zero, so the plasmon can be many eV wide, and another zero could have counted. Its energy hasn't been tested against measurement."], "values": {"unscreened_plasma_energy_of_free_electrons_eV": 3.21, "least_unscreened_plasma_energy_over_polarisations_eV": 2.83, "polarisation_of_plasmon_and_onset": "across c", "lowest_plasmon_eV": 10.25, "interband_onset_eV": null, "reflectance_percent": {"450 nm": 60, "550 nm": 61, "633 nm": 68, "650 nm": 69}, "permittivity_at_633_nm": {"ε1": -14, "ε2": 24}, "interband_ε2": {"0.5 eV": 47, "0.75 eV": 34, "1 eV": 43, "1.25 eV": 39, "1.5 eV": 36, "2 eV": 22, "3 eV": 11, "5 eV": 4.3}, "plasmonic_quality_−ε1/ε2_at_633_nm": 0.6, "colour_CIELAB": {"L*": 83, "a*": 4, "b*": 2, "C*": 4}, "sunlight_absorbed_by_an_opaque_piece_percent": 37, "daylight_through_a_10_nm_film_percent": 23, "width_of_hyperbolic_range_eV": 0.0, "absorption_of_a_small_sphere_in_water_um2_per_um3": {"400 to 700 nm": 15, "700 to 1350 nm": 4.0}, "mean_interband_ε2_from_800_to_2500_nm": 39}, "structure": {"cell": {"a": 7.021, "c": 20.315}, "sites": [["Ba", "6c", 0, 0, 0.2913], ["Mg", "3a", 0, 0, 0], ["Ni", "3b", 0, 0, 0.5], ["In", "18h", 0.1455, 0.8545, 0.1139]], "relaxed_in": "r²SCAN", "starting_structure": "a calculated one from the Alexandria database"}, "ground_state": {"method": "r²SCAN", "program": "dft", "energy_above_hull_meV_per_atom": 112, "magnetic_order": "none"}, "notes_on_the_results": {"notes": ["The free electrons' plasma energy is 3.21 eV (3.4 across c and 2.8 along c). The plasmon is given for light polarised across c, where the crystal conducts best. That polarisation's ε₁ first rises through zero at 0.58 eV, but with an ε₂ of 37 that is too damped to count as a plasmon. The lowest zero that is sharp, or has little loss, is the plasmon at 10.25 eV.", "Up to 8 eV, the mean ε₂ of the transitions between bands has a local peak of 47 at 1.1 eV. For light polarised across c, the ε₂ of the transitions between bands is already over 1 at 0.3 eV, the lowest energy that is looked at, so no onset is given. A clear window, in which it stays under 1 just above the plasmon, is looked for only where the plasmon lies under 5 eV.", "At 633 nm, by axis, ε is −18 + 27i across c and −7.1 + 18i along c. Depending on the polarisation, it reflects 72% across c and 61% along c, a contrast of 11 points.", "The absorption of a small sphere of it in water has no strong, clear peak between 0.5 and 5 eV, but rises to 125 μm² per μm³ by 5 eV. The sphere's plasmon needs ε₁ near −3.5 and a small ε₂.", "From 1.07 eV to 1.45 eV, ε₁ is negative for one polarisation and positive for another, and that is the widest of several such stretches. But to count as hyperbolic it has to be larger in size than ε₂ in both, and no such range is 0.05 eV wide. Within that stretch it comes nearest at 1.15 eV, where ε is 10 + 52i across c and −7.6 + 34i along c."]}, "run_times": {"this_property": ["r²SCAN single point with independent-particle optics (10 atoms, 6×6×6 k-mesh, 159 bands, k·p interpolation between the k-points): 2.7 min on 4 vCPUs (Intel Xeon)."]}}